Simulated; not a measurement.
{"formula": "VSiO(PO4)2", "space_group": "P4/ncc", "property": "magnetic ground state among collinear orders", "method": {"name": "r²SCAN+U (U = 1 eV on V)", "program": "dft", "known_error": "On oxides and halides with a U in our tests, it told rightly whether a magnet has a net moment or is an antiferromagnet in 158 of 184, missed measured ordered moments by 0.3 μB on average, and gave an order to 10 of 11 that really have none. Its competing phases and elements may have used one too. Put on one zero, their energies agreed within 0.13 meV per atom in nine of ten, but about one magnetic run in fifty ended in another state."}, "notes": ["The moments are spins alone, and a site's is that within a sphere whose radius is about 0.4 of its atom's shortest bond.", "A label such as O1 counts that element's sites, in the structure's order.", "A U can give moments to a compound with one d electron that really has none, as it does the metal SrVO₃, and VO₂, whose ions really pair."], "caution": "Some of these results are doubtful; see the notes after them.", "values": {"magnetic_order": "antiferromagnetic", "kind_of_order_is_decided_in_this_method": false, "net_moment_μB_per_formula_unit": 0.0, "site_moments_μB": {"V": [0.73, -0.73], "O1": [0.13, -0.13]}, "list_of_orders": [{"order": "the ground state's order (spins opposed in none of the V–V pairs at 4.08 Å and all at 6.41 Å)", "energy_meV_per_magnetic_atom": -0.3}, {"order": "spins opposed in none of the V–V pairs at 4.08 Å and half at 6.41 Å", "energy_meV_per_magnetic_atom": -0.2}, {"order": "spins opposed in all of the V–V pairs at 4.08 Å and all at 6.41 Å", "energy_meV_per_magnetic_atom": -0.1}, {"order": "spins opposed in half of the V–V pairs at 4.08 Å and half at 6.41 Å", "energy_meV_per_magnetic_atom": -0.1}, {"order": "parallel spins", "energy_meV_per_magnetic_atom": 0}]}, "structure": {"origin_choice": 2, "cell": {"a": 8.739, "c": 8.151}, "sites": [["V", "4c", 0.25, 0.25, 0.1445], ["Si", "4b", 0.75, 0.25, 0], ["P", "8f", 0.0706, 0.9294, 0.25], ["O", "4c", 0.25, 0.25, 0.4489], ["O", "16g", 0.0886, 0.0963, 0.6902], ["O", "16g", 0.1094, 0.6905, 0.6115]], "relaxed_in": "r²SCAN+U (U = 1 eV on V)", "starting_structure": "a measured one from the Crystallography Open Database"}, "ground_state": {"method": "r²SCAN+U", "program": "dft", "energy_above_hull_meV_per_atom": 6}, "notes_on_the_results": {"notes": ["By their coarse meshes of k-points, the list's energies can be several meV off.", "The lowest orders that were compared lie within 1 meV per magnetic atom of each other, so in this method the crystal would order only below about 10 K, if at all, unless other pairs of spins couple more strongly.", "The magnetic order is undecided, since the lowest states are too close to rank with confidence. One of them has a net moment of 1.0 μB per formula unit, and the values are for another. Spins are parallel out to 4.08 Å, and opposed in all of the V–V pairs at 6.41 Å and in all at 6.61 Å. The spins form alternating (100) layers, 4.4 Å apart.", "This is the lowest state found from eight collinear starts. The list's distances and energies, per V, are from rougher runs with fewer k-points, on the structure relaxed from parallel spins. With the full k-points, and relaxed only where that promised a gain, this state lies 0.3 meV per V below parallel spins. Relaxing this order promised next to no gain, so its structure is the one to which the parallel start relaxed. The gap depends on the order: in r²SCAN+U and on the same k-points, another state, with a net moment of 1.0 μB per formula unit, has a gap that is 0.11 eV narrower. In the rougher runs, an opposed order at −0.1 meV per V has a gap in r²SCAN+U that is 0.29 eV wider than parallel spins'. The list leaves out further states, from 0.0 up.", "The electrons with a U may settle in several states, and this is the lowest that a search found in this cell."]}}